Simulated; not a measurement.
{"film": "amorphous In–Ga–Zn oxide (In:Ga:Zn = 2:1:1)", "defect": "one added H", "method": "Plane-wave PAW DFT in VASP 6.6.1, with the potentials In_d, Ga_d_GW, Zn, O and H, at 450 eV, in a periodic amorphous cell of about 72 metal atoms, made self-consistent at the one k-point (¼, ¼, ¼). Each run begins with a rough one in PBEsol, which in a charged cell gives a BRMIX warning, as it starts from neutral atoms. Every run is a single point at a structure that r²SCAN relaxed in our DFT code, in a cell that a learned potential had quenched. A defect's structure is a minimum from a search about one site. It needn't be the lowest there, nor its charge the stable one. The cell has one defect for about 100 O, and a uniform background cancels any charge. Its O are matched to the perfect film's by the least movement, which also names any vacant site, and a distance from the defect is from the nearest of that site and its H. r²SCAN and LAK are meta-GGAs, and HSE06 is a screened hybrid. A quadrupole coupling, as NMR sees it, is C_Q = eQV_zz/h, where V_zz is the largest principal value in size of the electric field gradient at the nucleus, with the atoms at rest and no spin. η is that tensor's asymmetry, from 0 to 1, and near 1 the sign of C_Q means little. Q is 2.85783 for ²H, −25.58 for ¹⁷O, 772 for ¹¹⁵In, 107 for ⁷¹Ga and 122 for ⁶⁷Zn, in mb (Pyykkö, Mol. Phys. 116, 1328, 2018), the last good to 8%. The cores are frozen, so their polarisation is left out. The atoms described are any H, any hydroxyl's O, the nearest metal to any H on metal and, where electrons are trapped, the nearby metal or pair of metals whose spheres gain most s electrons in r²SCAN. Beside an H, those must also match the metals that hold the electrons in our DFT code. If that leaves no O or no metal, the most changed one is added, which is that within 4 Å whose 1s level the defect moves most, up or down. In, Ga and Zn count as bonded to O within 2.65, 2.35 and 2.5 Å, and to H within 2.45, 2.2 and 2.25, and H to O within 1.3.", "film's_making": "The film is modelled by 8 cubic, periodic and stoichiometric cells of 171 atoms, with no surface and no hydrogen of their own. A learned potential cooled each from a melt, at 10 K/ps from 1,900 to 700 K, at no pressure. r²SCAN relaxed the cells to zero pressure, though a cube keeps a shear stress of about 1 GPa, and aged them: it put a vacancy (neutral, and +2) or a proton at each O, or a hydride beside each metal atom, relaxed, undid that and relaxed again, and kept any form that was over 0.04 eV lower with no O–O or metal–metal bond. A wider search can still find lower ones. A sputtered or ALD film isn't made so, and its structure may differ.", "known_errors": "Against PySCF's r²SCAN with all electrons in 11 small molecules, the gradients at In, Ga and Zn were on average 10 to 12% too small with the usual potentials, and 2 to 4% with semicore ones, which free the next s and p shells. With either they were about 4% too small at O, and 3% too large at H. In four cells of amorphous InGaZnO₄, semicore potentials raised In's by 10%, Ga's by 9% and Zn's by 4%. No value here is corrected for that. In five defects' cells with the usual potentials, a cutoff of 600 eV or four k-points moved an element's in r²SCAN by under 1% on average. No larger cell was tried, and no second code has repeated a film.", "lab_check": "Against seven measured couplings of Zn, Ga and O in crystalline oxides and hydroxides, r²SCAN's median miss was 20%, which misses our bar of 15%, LAK's 20% and HSE06's 18%. r²SCAN's were 20 to 26% too small at three Ga, 43% at the one Zn, and up to 17% too large at three O. With semicore potentials, which we tried afterwards, its median miss was 18%. We found none at In or H, or in a film.", "series": "Quadrupole couplings: added H atoms in amorphous In–Ga–Zn oxide (In:Ga:Zn = 2:1:1)", "cell": {"name": "cell 5, site 77", "atoms_with_no_defect": "In36 Ga18 Zn18 O99", "side_Å": 13.19, "film's_density_g/cm³": 6.1}, "charge": "−1", "hydrogen_is": "H on metal", "atoms_within_4_Å_of_the_defect_or_described_below,_by_their_numbers_in_this_cell,_xyz_in_Å": "H 171: 0.00 0.00 0.00; In 26: 0.91 -0.40 -1.48; In 13: -1.39 1.02 1.49; Zn 60: 1.04 2.17 0.23; O 158: -1.49 -1.96 -0.16; O 94: -0.92 2.34 -0.11; O 77: 0.59 1.57 2.12; O 112: 2.33 1.19 -0.89; Zn 71: -1.00 -2.35 1.66; Zn 69: -1.36 1.97 -1.97; O 125: 2.29 -1.05 1.83; O 108: 0.23 1.05 -2.93; O 101: 2.55 -1.60 -1.09; O 131: -1.75 -0.70 2.61; O 166: -0.10 -1.63 -2.94; O 145: -2.45 0.35 -2.34; In 1: -3.21 -1.02 -0.89; O 136: -3.45 0.45 0.72; Zn 68: 1.94 0.40 2.96; In 5: 3.59 -0.33 0.35; In 22: -1.01 -3.29 -1.76", "about_this_form": ["This form came from a search for H on metal, which usually isn't the lowest at this charge: in r²SCAN a hydroxyl beside a metal–metal bond is often lower."], "nuclei": [{"nucleus": "²H of atom 171", "is": "an H on metal", "neighbours_(and_how_many_O_each_metal_has)": "In at 1.78 Å (4 O), In at 2.28 Å (5 O); nearest O at 2.47 and 2.51 Å", "C_Q_MHz": {"r²SCAN": 0.064, "LAK": 0.067, "HSE06": 0.066}, "η": {"r²SCAN": 0.05, "LAK": 0.06, "HSE06": 0.05}}, {"nucleus": "¹⁷O of atom 158", "is": "the most changed O within 4 Å", "neighbours_(and_how_many_O_each_metal_has)": "Zn at 1.93 Å (4 O), In at 2.09 Å (6 O), In at 2.13 Å (5 O)", "from_the_defect_Å": 2.47, "in_the_perfect_film": "Zn at 2.12 Å (4 O), In at 2.20 Å (5 O), In at 2.27 Å (5 O), In at 2.37 Å (6 O)", "moved_from_there_Å": 1.22, "in_the_perfect_film_in_r²SCAN": {"C_Q_MHz": -3.16, "η": 0.19}, "C_Q_MHz": {"r²SCAN": 4.74, "LAK": 4.44, "HSE06": 4.97}, "η": {"r²SCAN": 0.22, "LAK": 0.24, "HSE06": 0.23}}, {"nucleus": "¹¹⁵In of atom 26", "is": "the nearest metal to an H on metal", "neighbours": "O at 2.06, 2.16, 2.17 and 2.21 Å; H at 1.78 Å; nearest metal Zn at 3.09 Å", "from_the_defect_Å": 1.78, "in_the_perfect_film": "O at 2.07, 2.16, 2.18, 2.19 and 2.20 Å; nearest metal Zn at 3.15 Å", "moved_from_there_Å": 0.17, "in_the_perfect_film_in_r²SCAN": {"C_Q_MHz": 170, "η": 0.87}, "C_Q_MHz": {"r²SCAN": 198, "LAK": 196, "HSE06": 209}, "η": {"r²SCAN": 0.72, "LAK": 0.71, "HSE06": 0.7}}], "other_atoms_within_4_Å": {"columns": "the atom (and its neighbours), its distance from the defect in Å, C_Q in MHz in the perfect film in r²SCAN, the same here in r²SCAN, LAK and HSE06, and η here in r²SCAN", "rows": ["In 13 (5 O and 1 H, was 6 O) 2.28 -225 278 276 293 0.81", "Zn 60 (4 O) 2.42 17.3 17.5 17.9 17.8 0.68", "O 94 (In2Zn2) 2.51 0.94 -1.51 -1.47 -1.56 0.83", "O 77 (In2Zn2) 2.71 2.22 2.18 2.07 2.29 0.45", "O 112 (In2GaZn) 2.76 -3.98 -3.26 -3.10 -3.33 0.12", "Zn 71 (4 O) 3.05 -17.5 -19.4 -19.7 -20.2 0.58", "Zn 69 (4 O) 3.10 18.4 20.6 21.0 21.0 0.55", "O 125 (InGaZn) 3.11 3.66 4.73 4.38 4.93 0.38", "O 108 (In2Zn2) 3.12 -3.42 -3.33 -3.09 -3.51 0.65", "O 101 (In3) 3.20 4.93 4.53 4.07 4.86 0.39", "O 131 (In2Zn2) 3.22 0.90 -1.67 -1.61 -1.78 0.92", "O 166 (In2GaZn) 3.36 1.63 -1.37 1.34 -1.43 1.00", "O 145 (In2Zn2) 3.41 -2.63 -2.70 -2.58 -2.83 0.56", "In 1 (6 O, was 5 O) 3.48 236 121 120 130 0.98", "O 136 (In3Ga) 3.55 3.71 3.13 3.06 3.17 0.09", "Zn 68 (5 O) 3.57 -25.0 -25.7 -26.0 -26.8 0.32", "In 5 (6 O) 3.62 209 189 187 199 0.93", "In 22 (5 O, was 4 O) 3.86 369 242 240 257 0.58"]}, "run_times": ["r²SCAN ground state, with core levels and field gradients, in VASP, 2 runs (171 to 172 atoms): 748 to 950 s each on 16 vCPUs (AMD EPYC, Intel Xeon).", "LAK ground state, with core levels and field gradients, in VASP (172 atoms): 904 s on 16 vCPUs (AMD EPYC).", "HSE06 ground state, with core levels and field gradients, in VASP (172 atoms): 2,698 s on 16 vCPUs (Intel Xeon)."]}